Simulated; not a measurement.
{"formula": "LaMg3Bi3", "space_group": "R-3", "property": "point defect", "of": {"defect": "Bi vacancy"}, "method": {"name": "r²SCAN+rVV10 supercell at one k-point, searched from several starting structures in PBEsol, corrected for its size, and set against HSE06's band edges", "program": "VASP 6.6.1, with our DFT code for the band edges and the permittivity, and pydefect 0.10.1 for the correction", "known_error": "Seven anion vacancies' levels were 0.6 eV from measured ones on average; formation energies were 0.5 eV off for Schottky and Frenkel pairs, nearly all in halides, and a like calculation of neutral oxygen vacancies was 0.8 eV off."}, "notes": ["Charges from +3 to −1 were calculated, in a supercell of 56 atoms whose images lie 12.2 Å apart. There, at one mean-value k-point, away from Γ, VASP relaxed eleven defect structures with PBEsol, and then, with r²SCAN+rVV10, the best at each charge that the defect held. A relaxation stops, often at its first step in the second functional, once it is predicted to gain under 4 meV more in the first or 8 meV in the second, and that gain is counted. One that runs out of steps may have up to 50 meV left. The size correction (after Kumagai and Oba) uses a static permittivity of 18 to 24 by axis.", "The remaining notes are on the crystal's structure and ground state.", "Without spin–orbit coupling, the gap in r²SCAN+rVV10 of a compound of Pb, Bi or Po can be far wider than the real one, as it is in PbTe and Bi₂Te₃.", "With spin–orbit coupling a gap in r²SCAN+rVV10 is usually too narrow, so it needn't be nearer the real one than the gap without."], "caution": "Some of these results are doubtful; see the notes after them.", "values": {"host_band_gap_eV": 1.04, "stable_charges": [1, 0], "transition_levels": [{"charges": "+1/0", "above_valence_band_eV": 0.72, "below_conduction_band_eV": 0.33}], "formation_energy_with_fermi_level_at_valence_band_top_eV": {"+3": 2.24, "+2": 1.76, "+1": 1.47, "0": 2.19, "-1": 3.25}, "formation_energy_with_fermi_level_in_mid_gap_eV": 1.99, "growth_for_these_energies": {"favours_the_defect": "most", "chemical_potentials_from_elements_at_0_K_eV": {"Bi": -0.81}, "in_equilibrium_with": ["elemental Mg", "solid LaBi from the Materials Project"]}, "opposite_growth": {"chemical_potentials_from_elements_at_0_K_eV": {"Bi": -0.02}, "in_equilibrium_with": ["solid Mg₃Bi₂ from the Materials Project", "solid La₃Mg₂Bi₆ (structure by analogy)"], "adds_to_formation_energy_eV": 0.79}, "unpaired_electrons": {"+1": 0, "0": 1}, "capture_of_a_carrier": {"charge_before": 0, "captures": "hole", "zero_phonon_line_eV": 0.72, "relaxation_energy_eV": 0.25, "mean_phonon_energy_meV": 16, "huang_rhys_factor": 15.2, "classical_barrier_to_nonradiative_capture_eV": 0.22, "emission_peak_if_radiative_eV": 0.47, "emission_width_at_300_K_eV": 0.27}}, "structure": {"cell": {"a": 8.25, "c": 22.95}, "sites": [["La", "6c", 0, 0, 0.1663], ["Mg", "18f", 0.0022, 0.3343, 0.6235], ["Bi", "18f", 0.0014, 0.3319, 0.42]], "relaxed_in": "r²SCAN+rVV10", "starting_structure": "a guess, made by putting other elements into another crystal's structure, and relaxing or resizing it with learned potentials"}, "ground_state": {"method": "r²SCAN+rVV10", "program": "our DFT code", "energy_above_hull_meV_per_atom": 0, "magnetic_order": "none"}, "notes_on_the_results": {"notes": ["Aligned by the mean electrostatic potential, HSE06's valence-band top lies 0.05 eV below r²SCAN+rVV10's, and its conduction-band bottom 0.05 eV above r²SCAN+rVV10's, whose gap is 0.95 eV with the supercell's settings. These values leave out spin–orbit coupling, which narrows the ground state's gap by 0.48 eV. Unless it is said below, a deep level stays put while those edges move, so its depth changes by that edge's shift.", "No negative state was found to be stable in the gap (though the crossing (0/−1) lies only 0.02 eV inside the conduction band).", "At a charge of +1, its 4 nearest Mg (at first 2.91 to 2.98 Å away) move by up to 0.3 Å inwards, and its 2 nearest La (at first 3.31 Å away) move about 0.15 Å outwards. At a charge of 0, with one unpaired electron and 45% of the atoms' spin on two La and one Mg, its 4 nearest Mg (at first 2.91 to 2.98 Å away) move by up to 0.1 Å outwards and 0.4 Å inwards, and its 2 nearest La (at first 3.31 Å away) move about 0.05 Å outwards.", "At a charge of +3 it or the atoms near it can rearrange, but the best such structure that was found misses being stable by 0.77 eV where it comes nearest: its 4 nearest Mg (at first 2.91 to 2.98 Å away) move about 0.45 Å outwards, and its 2 nearest La (at first 3.31 Å away) move about 0.2 Å outwards.", "At a charge of 0 the defect can capture a hole from the valence-band top, which frees 0.72 eV. The atoms then move, by 5.5 amu^½ Å in mass-weighted distance, and give 0.25 eV to phonons, so the emission peaks at 0.47 eV. Of that relaxation, 0.04 eV is the correction for the cell's size, mostly for the ions' polarisation beyond it. The motion and its forces are only those within the cell. By the forces that set off that motion, the phonons' mean energy is 16 meV, and so the Huang–Rhys factor is 15. That makes the band 0.15 eV wide at half its height in the cold, and 0.27 eV at 300 K. The two states' parabolas cross 0.22 eV up, which is the classical barrier to capture without light. Any error in HSE06's gap passes into these energies. Stiff modes rule the phonons' mean energy, so the Huang–Rhys factor is a lower bound. In our tests in GaN, this method's emission peaks were 0.15 to 0.9 eV too low.", "Much of the conduction-band bottom lies on La, whose 4f levels r²SCAN+rVV10 misplaces, so the defect's levels are less sure than usual.", "At a charge of +2 and −1, where it isn't stable, the last carriers may be the band's own, which only so small a cell holds near the defect."]}, "run_times": {"this_property": ["Our DFT code, r²SCAN single point, 2 runs (14 atoms): 7 s (25 k-points) and 18 s (98 k-points) on 4 vCPUs (AMD EPYC).", "Our DFT code, r²SCAN single point with band energies, 2 runs (14 atoms, 25 k-points): 8 s (bands at 32 k-points) and 15 s (bands at 44 k-points) on 16 vCPUs (AMD EPYC).", "Our DFT code, r²SCAN single point with band energies (14 atoms, 25 k-points, bands at 15 k-points): 11 s on 4 vCPUs (AMD EPYC).", "Our DFT code, HSE06 single point with band energies (14 atoms, 50 k-points, bands at 1 k-point): 2.5 min on 16 vCPUs (AMD EPYC).", "Our DFT code, r²SCAN single point with band energies (14 atoms, 50 k-points, bands at 4 k-points): 26 s on 4 vCPUs (Intel Xeon).", "Our DFT code, r²SCAN DFPT Γ-point phonons, permittivity and Born charges with their ground state (14 atoms, 4×4×4 k-mesh, 6×6×6 k-mesh for the density and further k-points of its own for the field's response): 3.4 min on 16 vCPUs (AMD EPYC).", "pydefect, finite-size charge corrections, 14 runs: 2 to 3 s each on 4 vCPUs, summing to 34 s.", "Its runs, timed or not, include those on the perfect crystal, and any on an element, but not those behind its hull of competing phases."]}}